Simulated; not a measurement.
{"material": "amorphous Ag₂₄Se₇₆", "nominal_atomic_percent": {"Ag": 24.0, "Se": 76.0}, "how_its_cells_were_made": "The learned potential PET-MAD-S 1.6 cooled 6 melts of about 100 atoms (starting temperature 700 to 800 K) at 5.7 to 6.4 K/ps, under 1 GPa and with its pressure corrected to DFT's, to 45% of their starting temperature, and then to 300 K in a few ps. VASP, in r²SCAN+rVV10 without spin, then relaxed each glass's atoms and volume at 0 K. The melts were cooled under a load, which was chosen to bring six trial glasses near their measured densities. So fast a quench leaves more disorder than a real glass has, and the composition may really crystallise or unmix.", "cell": "Number 6 of 6. One cell's values scatter about the glass's.", "atoms_in_the_cell": {"Ag": 24, "Se": 76}, "structure": {"method": "A learned potential's quench, last relaxed in r²SCAN+rVV10 by our DFT code.", "cubic_cell_side_angstrom": 13.655, "positions_angstrom": {"Ag": [[7.88, 4.55, 11.94], [8.78, 6.05, 7.2], [13.2, 9.78, 8.95], [2.04, 12.7, 9.28], [1.84, 4.56, 1.48], [3.82, 7.81, 6.53], [0.68, 5.4, 10.88], [7.34, 10.27, 2.46], [6.81, 8.26, 7.4], [7.78, 10.86, 11.05], [7.97, 13.33, 5.33], [5.46, 12.96, 13.62], [8.11, 0.27, 0.23], [9.99, 8.18, 8.67], [4.84, 7.31, 0.11], [6.39, 2.06, 12.43], [3.1, 2.63, 10.74], [2.69, 12.5, 2.61], [11.8, 7.98, 10.9], [11.28, 0.45, 5.54], [11.48, 3.14, 2.06], [12.63, 12.03, 4.22], [7.38, 2.07, 2.52], [10.04, 11.86, 13.42]], "Se": [[4.09, 10.99, 6.44], [11.96, 11.73, 10.23], [12.24, 13.03, 0.19], [10.11, 11.13, 7.7], [0.79, 3.81, 12.94], [1.81, 3.92, 8.89], [5.24, 4.33, 11.14], [8.36, 5.36, 3.88], [0.84, 8.05, 10.5], [7.85, 2.46, 5.26], [9.34, 8.01, 13.22], [3.44, 2.27, 1.28], [0.33, 1.68, 2.81], [13.54, 12.34, 12.05], [13.06, 8.2, 3.35], [8.84, 13.55, 2.78], [12.01, 8.41, 7.07], [2.13, 10.4, 4.23], [6.03, 11.98, 4.26], [0.92, 0.06, 4.42], [10.19, 3.78, 7.87], [3.28, 13.21, 6.92], [6.35, 7.15, 9.86], [9.04, 2.17, 12.43], [1.18, 9.27, 12.52], [1.47, 0.77, 0.97], [0.12, 12.32, 7.45], [10.53, 10.23, 11.36], [9.95, 10.5, 2.32], [11.03, 0.69, 2.91], [5.35, 0.77, 6.66], [0.28, 10.2, 2.57], [0.04, 6.57, 1.59], [10.78, 8.32, 1.35], [3.41, 5.57, 8.47], [3.26, 8.45, 3.86], [9.24, 7.36, 4.82], [5.56, 1.21, 9.94], [3.75, 10.96, 0.75], [1.01, 0.98, 10.72], [5.86, 6.24, 6.05], [3.92, 11.62, 10.8], [0.99, 6.09, 5.93], [5.11, 0.07, 2.99], [8.34, 2.67, 8.9], [8.59, 6.34, 9.95], [10.53, 10.65, 4.59], [6.2, 8.63, 11.69], [7.37, 8.83, 4.81], [4.95, 9.31, 1.8], [12.17, 3.08, 13.14], [13.23, 6.48, 7.76], [9.33, 1.07, 10.28], [5.9, 3.65, 1.16], [8.1, 10.17, 8.54], [0.05, 4.27, 4.84], [4.08, 9.48, 9.86], [1.92, 7.72, 0.45], [2.62, 9.7, 7.9], [11.11, 5.17, 12.72], [9.52, 13.38, 7.38], [7.47, 11.38, 13.59], [3.93, 1.19, 12.88], [5.12, 5.52, 2.49], [3.64, 5.55, 12.34], [7.71, 6.32, 0.31], [12.05, 5.24, 3.45], [11.57, 5.38, 10.43], [5.05, 4.36, 7.24], [9.26, 5.08, 1.74], [4.73, 1.91, 4.78], [5.94, 12.59, 9.69], [13.59, 1.02, 7.18], [12.93, 1.75, 9.39], [3.22, 4.83, 3.59], [10.13, 2.85, 5.59]]}}, "density": {"method": "The volume that VASP's r²SCAN+rVV10 gave after the learned potential's quench.", "known_error": "It was about 4% under the measured density in 32 chalcogenide glasses and films.", "g_per_cm3": 5.6}, "thermal_conductivity": {"method": "Calculated by the harmonic theory of Allen and Feldman, in r²SCAN+rVV10 without spin, by our plane-wave PAW DFT code. That relaxed the cell's atoms again at its volume, to 0.003 eV/Å, and found its force constants by perturbation theory, at 420 eV and Γ. They were interpolated to 4×4×4 wavevectors. The long-ranged forces of the Born charges are left out in this cell, where the filled and empty levels at that k-point, which may be a defect's, lie within 0.5 eV, and the levels there are smeared by 0.05 eV. A mode's diffusivity sums its couplings to the others by the heat flux, and we gave that sum's delta function a Gaussian's standard deviation of 0.33 meV, which is four spacings of the lower half of the modes. The modes have Bose–Einstein statistics, and the structure is frozen at every temperature. Anharmonicity, the long free paths of sound waves, any electrons' heat and a film's interfaces are left out.", "known_error": "It usually reads low, and it failed its check on changes. For about 35 chalcogenide glasses and films at room temperature, it gave a median of about 0.75 of the measured value, and 0.6 to 1.15 for eight in ten. Most bulk selenides read about 0.7, as did Ge₂Sb₂Te₅, the best-measured film, while one laboratory's films and two Te-rich glasses mostly read high. It followed the changes among bulk Ge–Ga–Se glasses, but among like tellurides it did worse than assuming none. Other temperatures are unchecked, and many such glasses soften or crystallise below 600 K.", "at_300_k_w_per_m_k": 0.197, "along_x_y_and_z_at_300_k_w_per_m_k": [0.194, 0.197, 0.201], "by_temperature_w_per_m_k": {"100 K": 0.182, "150 K": 0.191, "200 K": 0.195, "250 K": 0.196, "300 K": 0.197, "400 K": 0.198, "500 K": 0.199, "600 K": 0.199}}, "run_times": ["r²SCAN+rVV10 relaxation, perturbation theory and Allen–Feldman sums in our DFT code (100 atoms): 3,381 s on 16 vCPUs (AMD EPYC)."]}